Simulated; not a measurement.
{"material": "Si₀.₁₂₅Ge₀.₈₇₅/Si on Si₀.₅Ge₀.₅(001)", "family": "junctions of silicon, germanium and tin", "design": {"substrate": "Si0.5Ge0.5", "face": "001", "first": "Si0.125Ge0.875", "second": "Si"}, "junction": "Si₀.₁₂₅Ge₀.₈₇₅/Si on Si₀.₅Ge₀.₅(001)", "substrate": "Si0.5Ge0.5", "face": "001", "method": "VASP. Each layer is strained to the substrate's lattice and relaxed in r²SCAN+rVV10. Its band edges are HSE06's, plus the shift that spin–orbit coupling gives the valence edge in r²SCAN. A superlattice of the two, relaxed in r²SCAN, lines them up. An alloy's conduction edge is the centre of its lowest unfolded valley. Its valence edge comes from the centre of its cell's three top levels, split again by the standard three-band formula, with its parents' calculated splitting under this strain and the cell's own strength of spin–orbit coupling.", "check_against_measurements": {"summary": "Against 19 measured junctions on (001), the barrier for holes missed by 0.10 eV on average, which passed narrowly. Most were measured by only one laboratory each, 17 have pure silicon as one side, and only three differ in tin, by up to 10%. The four barriers for electrons all join silicon to alloys with at most 35% germanium, so those in germanium-rich or tin alloys are unchecked, as are junctions of germanium with its tin alloys, the (110) face and the gaps.", "properties": {"barrier for holes": {"bar": "met", "least_change_taken_as_resolved": "0.2 eV"}, "barrier for electrons": {"bar": "missed, with only four measured junctions against the six needed, though those were 0.05 eV off on average", "least_change_taken_as_resolved": "0.2 eV"}}}, "limits": "The atoms are at rest and the interfaces abrupt. Each layer is taken as coherent and uniform, whether or not it could be grown so. This method's gaps are mostly too small, by up to about 0.3 eV in cubic III–V compounds, 0.5 in cubic II–VI ones and 0.9 in ZnO, so it can close a narrow gap that is really open. Against the centre of the top levels in cells of 256 atoms, in r²SCAN without spin–orbit coupling, an alloy's valence edge was mostly within 0.04 eV, but up to 0.12 too low in alloys of very unlike anions, whose highest, partly localised level lay up to 0.18 above it. The small cell also mixes the valleys, so the conduction edge can lie 0.3 eV above the cell's lowest level, and is then uncertain by about 0.1.", "definition": "A barrier is the step in energy that a carrier meets in passing from the first layer into the second, as the mean of the superlattice's two interfaces. For electrons it is the second layer's conduction edge less the first's, and for holes the first layer's valence edge less the second's.", "barriers_eV": {"HSE06": {"electrons": -0.641, "holes": 0.571}, "HSE06 with spin–orbit coupling": {"electrons": -0.641, "holes": 0.657}}, "alignment_as_calculated": "of type II, with electrons in the second layer and holes in the first, whose edges lie 0.14 eV apart (within the method's error of touching)", "first_layer": {"material": "Si0.125Ge0.875", "cell": "one special quasirandom structure of 32 atoms", "unstrained_a_by_Vegards_law_A": 5.623, "mean_strain_in_plane_percent": -1.46, "strain_along_growth_axis_percent": 0.97, "mean_tensile_stress_in_plane_GPa": -2.2, "mean_bond_lengths_A": {"Ge–Ge": 2.429, "Si–Ge": 2.391, "Si–Si": 2.357}, "band_gap_eV": {"HSE06": 0.864, "HSE06 with spin–orbit coupling": 0.777}, "HSE06_valleys_above_conduction_edge_eV": {"Δ": [0.0, 0.0, 0.22], "L": [0.09, 0.07, 0.08, 0.07], "X": [0.18, 0.16, 0.33], "Γ": [0.54]}, "splitting_of_top_two_valence_bands_from_its_parents_under_this_strain_eV": 0.101, "small_cells_own_highest_level_above_the_valence_edge_eV": -0.004, "structure_before_relaxing": {"cell_A": [[7.836, 0.0, 0.0], [0.0, 7.836, 0.0], [0.0, 0.0, 11.402]], "symbols": ["Si", "Si", "Ge", "Ge", "Ge", "Ge", "Ge", "Ge", "Ge", "Ge", "Ge", "Ge", "Ge", "Ge", "Ge", "Ge", "Ge", "Ge", "Ge", "Si", "Ge", "Ge", "Ge", "Si", "Ge", "Ge", "Ge", "Ge", "Ge", "Ge", "Ge", "Ge"], "positions_A": [[0.0, 0.0, 0.713], [1.959, 0.0, 2.138], [1.959, 1.959, 3.563], [0.0, 1.959, 4.989], [0.0, 0.0, 6.414], [1.959, 0.0, 7.839], [1.959, 1.959, 9.264], [0.0, 1.959, 10.69], [0.0, 3.918, 0.713], [1.959, 3.918, 2.138], [1.959, 5.877, 3.563], [0.0, 5.877, 4.989], [0.0, 3.918, 6.414], [1.959, 3.918, 7.839], [1.959, 5.877, 9.264], [0.0, 5.877, 10.69], [3.918, 0.0, 0.713], [5.877, 0.0, 2.138], [5.877, 1.959, 3.563], [3.918, 1.959, 4.989], [3.918, 0.0, 6.414], [5.877, 0.0, 7.839], [5.877, 1.959, 9.264], [3.918, 1.959, 10.69], [3.918, 3.918, 0.713], [5.877, 3.918, 2.138], [5.877, 5.877, 3.563], [3.918, 5.877, 4.989], [3.918, 3.918, 6.414], [5.877, 3.918, 7.839], [5.877, 5.877, 9.264], [3.918, 5.877, 10.69]]}, "structure_after_relaxing": {"cell_A": [[7.836, 0.0, 0.0], [0.0, 7.836, 0.0], [0.0, 0.0, 11.355]], "symbols": ["Si", "Si", "Ge", "Ge", "Ge", "Ge", "Ge", "Ge", "Ge", "Ge", "Ge", "Ge", "Ge", "Ge", "Ge", "Ge", "Ge", "Ge", "Ge", "Si", "Ge", "Ge", "Ge", "Si", "Ge", "Ge", "Ge", "Ge", "Ge", "Ge", "Ge", "Ge"], "positions_A": [[0.025, 0.006, 0.737], [1.942, 0.008, 2.108], [1.982, 1.927, 3.542], [0.004, 1.955, 4.961], [0.0, 0.005, 6.393], [1.967, 0.009, 7.807], [1.982, 1.956, 9.255], [0.004, 1.929, 10.673], [0.0, 3.914, 0.716], [1.967, 3.909, 2.129], [1.96, 5.907, 3.512], [0.005, 5.881, 4.962], [0.005, 3.913, 6.388], [1.963, 3.909, 7.812], [1.96, 5.881, 9.225], [0.005, 5.908, 10.674], [3.892, 0.026, 0.71], [5.896, 0.008, 2.107], [5.854, 1.954, 3.565], [3.913, 1.95, 4.955], [3.918, 0.028, 6.365], [5.869, 0.009, 7.806], [5.855, 1.951, 9.261], [3.915, 1.954, 10.651], [3.918, 3.892, 0.687], [5.869, 3.91, 2.13], [5.876, 5.882, 3.538], [3.912, 5.886, 4.956], [3.913, 3.891, 6.358], [5.873, 3.909, 7.812], [5.878, 5.885, 9.23], [3.915, 5.882, 10.65]]}}, "second_layer": {"material": "Si", "cell": "four atoms", "unstrained_a_by_Vegards_law_A": 5.432, "mean_strain_in_plane_percent": 2.01, "strain_along_growth_axis_percent": -1.54, "mean_tensile_stress_in_plane_GPa": 3.5, "mean_bond_lengths_A": {"Si–Si": 2.372}, "band_gap_eV": {"HSE06": 0.794, "HSE06 with spin–orbit coupling": 0.793}, "HSE06_valleys_above_conduction_edge_eV": {"Δ": [0.33, 0.33, -0.0], "X": [0.47, 0.47, 0.18], "L": [1.13, 1.13, 1.13, 1.13], "Γ": [2.26]}, "r2SCAN_splitting_of_top_two_valence_bands_eV": 0.239, "structure_before_relaxing": {"cell_A": [[3.918, 0.0, 0.0], [0.0, 3.918, 0.0], [0.0, 0.0, 5.332]], "symbols": ["Si", "Si", "Si", "Si"], "positions_A": [[0.0, 0.0, 0.666], [1.959, 0.0, 1.999], [1.959, 1.959, 3.332], [0.0, 1.959, 4.665]]}, "structure_after_relaxing": {"cell_A": [[3.918, 0.0, 0.0], [0.0, 3.918, 0.0], [0.0, 0.0, 5.348]], "symbols": ["Si", "Si", "Si", "Si"], "positions_A": [[-0.0, 0.0, 0.669], [1.959, -0.0, 2.006], [1.959, 1.959, 3.343], [0.0, 1.959, 4.68]]}}, "superlattice_before_relaxing": {"cell_A": [[7.836, 0.0, 0.0], [0.0, 7.836, 0.0], [0.0, 0.0, 33.077]], "symbols": ["Si", "Si", "Ge", "Ge", "Ge", "Ge", "Ge", "Ge", "Ge", "Ge", "Ge", "Ge", "Ge", "Ge", "Ge", "Ge", "Ge", "Ge", "Ge", "Si", "Ge", "Ge", "Ge", "Si", "Ge", "Ge", "Ge", "Ge", "Ge", "Ge", "Ge", "Ge", "Si", "Si", "Ge", "Ge", "Ge", "Ge", "Ge", "Ge", "Ge", "Ge", "Ge", "Si", "Ge", "Ge", "Ge", "Ge", "Si", "Si", "Si", "Si", "Si", "Si", "Si", "Si", "Si", "Si", "Si", "Si", "Si", "Si", "Si", "Si", "Si", "Si", "Si", "Si", "Si", "Si", "Si", "Si", "Si", "Si", "Si", "Si", "Si", "Si", "Si", "Si", "Si", "Si", "Si", "Si", "Si", "Si", "Si", "Si", "Si", "Si", "Si", "Si", "Si", "Si", "Si", "Si"], "positions_A": [[0.025, 0.006, 0.737], [1.942, 0.008, 2.108], [1.982, 1.927, 3.542], [0.004, 1.955, 4.961], [0.0, 0.005, 6.393], [1.967, 0.009, 7.807], [1.982, 1.956, 9.255], [0.004, 1.929, 10.673], [0.0, 3.914, 0.716], [1.967, 3.909, 2.129], [1.96, 5.907, 3.512], [0.005, 5.881, 4.962], [0.005, 3.913, 6.388], [1.963, 3.909, 7.812], [1.96, 5.881, 9.225], [0.005, 5.908, 10.674], [3.892, 0.026, 0.71], [5.896, 0.008, 2.107], [5.854, 1.954, 3.565], [3.913, 1.95, 4.955], [3.918, 0.028, 6.365], [5.869, 0.009, 7.806], [5.855, 1.951, 9.261], [3.915, 1.954, 10.651], [3.918, 3.892, 0.687], [5.869, 3.91, 2.13], [5.876, 5.882, 3.538], [3.912, 5.886, 4.956], [3.913, 3.891, 6.358], [5.873, 3.909, 7.812], [5.878, 5.885, 9.23], [3.915, 5.882, 10.65], [0.025, 0.006, 12.092], [1.942, 0.008, 13.462], [1.982, 1.927, 14.896], [0.004, 1.955, 16.315], [0.0, 3.914, 12.071], [1.967, 3.909, 13.484], [1.96, 5.907, 14.867], [0.005, 5.881, 16.316], [3.892, 0.026, 12.064], [5.896, 0.008, 13.462], [5.854, 1.954, 14.919], [3.913, 1.95, 16.309], [3.918, 3.892, 12.041], [5.869, 3.91, 13.485], [5.876, 5.882, 14.892], [3.912, 5.886, 16.311], [0.0, 0.0, 17.7], [1.959, 0.0, 19.037], [1.959, 1.959, 20.375], [0.0, 1.959, 21.712], [0.0, 0.0, 23.049], [1.959, 0.0, 24.386], [1.959, 1.959, 25.723], [0.0, 1.959, 27.06], [0.0, 0.0, 28.397], [1.959, 0.0, 29.734], [1.959, 1.959, 31.071], [0.0, 1.959, 32.408], [0.0, 3.918, 17.7], [1.959, 3.918, 19.037], [1.959, 5.877, 20.375], [0.0, 5.877, 21.712], [0.0, 3.918, 23.049], [1.959, 3.918, 24.386], [1.959, 5.877, 25.723], [0.0, 5.877, 27.06], [0.0, 3.918, 28.397], [1.959, 3.918, 29.734], [1.959, 5.877, 31.071], [0.0, 5.877, 32.408], [3.918, 0.0, 17.7], [5.877, 0.0, 19.037], [5.877, 1.959, 20.375], [3.918, 1.959, 21.712], [3.918, 0.0, 23.049], [5.877, 0.0, 24.386], [5.877, 1.959, 25.723], [3.918, 1.959, 27.06], [3.918, 0.0, 28.397], [5.877, 0.0, 29.734], [5.877, 1.959, 31.071], [3.918, 1.959, 32.408], [3.918, 3.918, 17.7], [5.877, 3.918, 19.037], [5.877, 5.877, 20.375], [3.918, 5.877, 21.712], [3.918, 3.918, 23.049], [5.877, 3.918, 24.386], [5.877, 5.877, 25.723], [3.918, 5.877, 27.06], [3.918, 3.918, 28.397], [5.877, 3.918, 29.734], [5.877, 5.877, 31.071], [3.918, 5.877, 32.408]]}, "superlattice_after_relaxing": {"cell_A": [[7.836, 0.0, 0.0], [0.0, 7.836, 0.0], [0.0, 0.0, 33.077]], "symbols": ["Si", "Si", "Ge", "Ge", "Ge", "Ge", "Ge", "Ge", "Ge", "Ge", "Ge", "Ge", "Ge", "Ge", "Ge", "Ge", "Ge", "Ge", "Ge", "Si", "Ge", "Ge", "Ge", "Si", "Ge", "Ge", "Ge", "Ge", "Ge", "Ge", "Ge", "Ge", "Si", "Si", "Ge", "Ge", "Ge", "Ge", "Ge", "Ge", "Ge", "Ge", "Ge", "Si", "Ge", "Ge", "Ge", "Ge", "Si", "Si", "Si", "Si", "Si", "Si", "Si", "Si", "Si", "Si", "Si", "Si", "Si", "Si", "Si", "Si", "Si", "Si", "Si", "Si", "Si", "Si", "Si", "Si", "Si", "Si", "Si", "Si", "Si", "Si", "Si", "Si", "Si", "Si", "Si", "Si", "Si", "Si", "Si", "Si", "Si", "Si", "Si", "Si", "Si", "Si", "Si", "Si"], "positions_A": [[0.026, 0.007, 0.711], [1.937, 0.005, 2.094], [1.982, 1.926, 3.529], [0.004, 1.955, 4.953], [0.0, 0.007, 6.392], [1.969, 0.01, 7.807], [1.983, 1.955, 9.26], [0.005, 1.928, 10.682], [0.001, 3.912, 0.688], [1.964, 3.913, 2.118], [1.955, 5.909, 3.506], [0.005, 5.881, 4.961], [0.005, 3.911, 6.387], [1.965, 3.908, 7.814], [1.96, 5.881, 9.228], [0.005, 5.908, 10.68], [3.891, 0.002, 0.701], [5.901, 0.005, 2.093], [5.853, 1.953, 3.552], [3.913, 1.952, 4.945], [3.918, 0.029, 6.359], [5.867, 0.01, 7.807], [5.854, 1.951, 9.266], [3.915, 1.953, 10.659], [3.917, 3.916, 0.674], [5.872, 3.913, 2.118], [5.88, 5.883, 3.529], [3.913, 5.885, 4.948], [3.914, 3.89, 6.354], [5.872, 3.908, 7.813], [5.877, 5.885, 9.234], [3.915, 5.882, 10.658], [0.026, 0.005, 12.102], [1.941, 0.01, 13.474], [1.982, 1.925, 14.914], [0.005, 1.954, 16.344], [-0.0, 3.914, 12.082], [1.968, 3.907, 13.498], [1.96, 5.909, 14.879], [0.006, 5.882, 16.334], [3.891, 0.028, 12.075], [5.896, 0.009, 13.474], [5.852, 1.952, 14.939], [3.912, 1.947, 16.334], [3.918, 3.89, 12.051], [5.868, 3.908, 13.499], [5.875, 5.883, 14.906], [3.911, 5.889, 16.333], [0.001, -0.001, 17.722], [1.963, 0.004, 19.042], [1.96, 1.961, 20.378], [-0.001, 1.961, 21.711], [-0.001, -0.001, 23.045], [1.959, -0.0, 24.384], [1.96, 1.96, 25.721], [-0.001, 1.96, 27.056], [-0.0, 0.0, 28.39], [1.958, -0.001, 29.725], [1.953, 1.955, 31.061], [0.005, 1.931, 32.41], [0.006, 3.919, 17.71], [1.965, 3.915, 19.035], [1.963, 5.876, 20.371], [-0.001, 5.876, 21.704], [-0.0, 3.92, 23.047], [1.959, 3.919, 24.384], [1.96, 5.877, 25.722], [-0.001, 5.876, 27.057], [-0.002, 3.918, 28.395], [1.955, 3.919, 29.733], [1.952, 5.881, 31.067], [0.005, 5.905, 32.42], [3.917, 0.024, 17.702], [5.873, 0.003, 19.039], [5.876, 1.962, 20.373], [3.919, 1.96, 21.712], [3.919, -0.0, 23.047], [5.877, -0.0, 24.384], [5.877, 1.96, 25.72], [3.919, 1.961, 27.06], [3.919, -0.001, 28.393], [5.879, -0.002, 29.727], [5.884, 1.949, 31.071], [3.914, 1.952, 32.384], [3.911, 3.895, 17.681], [5.871, 3.915, 19.024], [5.873, 5.874, 20.367], [3.919, 5.876, 21.711], [3.918, 3.919, 23.049], [5.877, 3.919, 24.384], [5.877, 5.877, 25.721], [3.919, 5.875, 27.059], [3.92, 3.919, 28.403], [5.882, 3.919, 29.744], [5.885, 5.887, 31.077], [3.914, 5.883, 32.387]]}, "run_times": ["r²SCAN+rVV10 relaxation of a strained layer in VASP, 2 runs (4 to 32 atoms): 91 to 1,251 s each on 16 vCPUs (AMD EPYC).", "r²SCAN and HSE06 levels of a strained layer in VASP, 2 runs (4 to 32 atoms): 33 to 2,819 s each on 16 vCPUs (AMD EPYC).", "r²SCAN levels of a strained layer, without and with spin–orbit coupling, in VASP, 2 runs (4 to 32 atoms): 32 to 746 s each on 16 vCPUs (AMD EPYC).", "r²SCAN relaxation of the superlattice in VASP (96 atoms): 891 s on 60 vCPUs (Intel Xeon)."]}